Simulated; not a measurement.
{"formula": "Li2SeO4·H2O", "space_group": "P2_1", "property": "surface energy and band edges", "of": {"face": "(1 0 -1)", "termination": "H, with H at 0.41 Å, half a plane of O at 0.73 Å and LiO at 1.63 Å beneath it as cut"}, "method": {"name": "r²SCAN on a slab, with HSE06 for the band edges that are marked so", "program": "dft", "known_error": "In our tests on ten faces, ionisation energies were on average 0.4 eV off in HSE06 and 0.8 in r²SCAN, and up to 1.1 and 1.7 too low (MgO), and seven faces' affinities 0.3 and 0.4 eV off on average, and up to 0.9 and 1.2; the surface energy is untested."}, "notes": ["The cut isn't flat, but goes round some atoms.", "The cut breaks 4.7 Li–O (1.96 Å) bonds per nm², besides 9.3 H···O (1.91 to 2.02 Å) hydrogen bonds, for the two new faces together.", "The slab is bare and stoichiometric. A learned potential (PET-OMat) chose its cut and starting positions, from which r²SCAN relaxed it, with its middle held. A reconstruction may have been missed.", "The remaining notes are on the crystal's structure and ground state.", "The gap in r²SCAN is typically 20 to 30% too narrow, by our tests."], "caution": "Some of these results are doubtful; see the notes after them.", "structure": {"cell": {"a": 5.588, "b": 4.98, "c": 8.411, "beta": 107.28}, "sites": [["Li", "2a", 0.0607, 0, 0.3975], ["Li", "2a", 0.1843, 0.5114, 0.003], ["H", "2a", 0.4574, 0.8762, 0.3215], ["H", "2a", 0.5086, 0.115, 0.4509], ["Se", "2a", 0.2175, 0.012, 0.7924], ["O", "2a", 0.0542, 0.1336, 0.6107], ["O", "2a", 0.109, 0.1399, 0.9379], ["O", "2a", 0.1795, 0.6835, 0.7894], ["O", "2a", 0.4085, 0.9549, 0.4133], ["O", "2a", 0.4884, 0.5957, 0.1738]], "relaxed_in": "r²SCAN", "starting_structure": "a measured one from the Crystallography Open Database", "slab": {"atoms": 60, "thickness_A": 15.6, "surface_cell": {"a": 4.98, "b": 8.6, "gamma": 90.0}}}, "values": {"surface_energy_J_per_m2": 0.3, "ionisation_energy_eV": 7.13, "electron_affinity_eV": 2.03, "ionisation_energy_hse06_eV": 8.04, "electron_affinity_hse06_eV": 1.61, "gap_at_face_eV": 5.1, "tensile_surface_stress_averaged_over_directions_N_per_m": 0.0, "outer_atoms_move_out_from_slab_middle_A": {"H": -0.31}}, "ground_state": {"method": "r²SCAN", "program": "dft", "energy_above_hull_meV_per_atom": 2, "magnetic_order": "none"}, "notes_on_the_results": {"notes": ["Relaxing moves H atoms by up to 1.2 Å, so the values are of a face that has rearranged, and may no longer end as it was cut."]}, "run_times": {"this_property": ["The learned potential PET-OMat, first guess at the structure, which DFT may not use (20 atoms): 15 s on 4 vCPUs (Intel Xeon).", "The learned potential PET-OMat, screening and relaxations of candidate slabs, 3 runs (at most 128 atoms): from 3.9 min (1 face) to 20 min (13 faces) on 16 vCPUs (AMD EPYC), summing to 28 min.", "r²SCAN relaxation in a fixed cell, 6 runs (cell with vacuum): from 14 s (40 atoms, 12 k-points, 6 steps) to 52 s (120 atoms, 4 k-points, 7 steps) on 16 vCPUs (AMD EPYC), summing to 2.7 min.", "r²SCAN single point, 7 runs (cell with vacuum): from 12 s (40 atoms, 15 k-points) to 56 s (120 atoms, 10 k-points) on 16 vCPUs (AMD EPYC), summing to 2.7 min.", "r²SCAN single point, 5 runs: from 12 s (20 atoms, 60 k-points) to 26 s (40 atoms, 9 k-points, cell with vacuum) on 4 vCPUs (AMD EPYC), summing to 89 s.", "r²SCAN single point with band energies, 3 runs (cell with vacuum): from 48 s (60 atoms, 20 k-points, bands at 28 k-points) to 1.9 min (120 atoms, 10 k-points, bands at 18 k-points) on 16 vCPUs (AMD EPYC), summing to 3.7 min.", "r²SCAN single point with band energies, 2 runs (20 atoms, bands at 1 k-point): 8 s (24 k-points) and 9 s (36 k-points) on 4 vCPUs (AMD EPYC).", "HSE06 single point with band energies (20 atoms, 24 k-points, bands at 2 k-points): 15 s on 16 vCPUs (AMD EPYC).", "HSE06 single point, 3 runs (cell with vacuum): from 29 s (40 atoms, 6 k-points) to 77 s (80 atoms, 3 k-points) on 16 vCPUs (AMD EPYC), summing to 2.3 min.", "Together these used 11 vCPU-hours.", "These runs were for 3 cuts of its faces together."]}}